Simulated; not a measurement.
{"material": "amorphous SiO₂/largely crystalline HfO₂ with an oxide layer of La, at 3.6×10¹⁴ cations/cm²", "family": "thinner and thicker dipole layers between amorphous silica and largely crystalline hafnia", "design": {"dopant": "La", "codopant": null, "share": 50, "cations": 4}, "added_cations_1e14_per_cm2": {"La": 3.63}, "method": "Learned potentials made this structure. NEP89 quenched the two films, and PET-MAD relaxed them, and then, with every mass set to 25 u, melted the middle of the stack at 5000 K, held it at 3200 K for 4.5 ps, cooled it to 1400 K in 9 ps and then to 100 K, and relaxed it. r²SCAN at 500 eV (PAW, Γ point, dipole correction) then relaxed it for up to 12 steps, towards 0.12 eV/Å. Atoms tagged 0 stayed where the potentials put them, and those tagged 2 moved as one body. The undoped stacks' and crystalline oxides' values were calculated beforehand in the DFT code, with the same PAW files. A threshold shift is the vacuum step of a blank, which is the same stack with a layer of HfO₂, less this stack's. The blank's layer has as many cations as this one. What HSE06 adds to the blank is taken from a blank with eight. No cell was tested for whether bonds still join the silica to the hafnia.", "check_against_measurements": "At this dose the method failed its check. With La, Al and Y, mean shifts from the blank were 0.165 V off, where predicting no shift gives 0.166, though the three came out in the measured order. From the stack with no layer, which wasn't the check's zero, they were 0.05 V off. The measured values were interpolated or scaled from other doses, and the other elements and quantities are unchecked at this one. Measured with La alone, in other stacks: −55 mV for each 10¹⁴/cm² (Suarez-Segovia et al., IEEE Electron Device Letters), and −0.35 V from a cap of unknown dose (Sato et al., VLSI Symposium 2008).", "limits": "There is no silicon channel, gate metal or fixed charge, and the layer was put at the interface by hand. The potentials have no explicit long-range electrostatics. PET-MAD's energies favour large dipoles more than r²SCAN's do, so it probably exaggerates differences between layers. The slab's free faces can set its gap. The melt's height is fixed by an assumed volume for each oxide, which the added thickness mostly repeats.", "note": "This is one small glass. Its step scatters from glass to glass by 0.6 to 1.2 V, depending on the layer, so only the mean of many is a prediction. A state's shares are as the DFT code divides it among the atoms, and another division would give other shares.", "zero_of_the_shifts": "The blank only adds HfO₂ to HfO₂, which should shift nothing, yet its vacuum step lies 0.21 ± 0.05 V from that of the stack with no layer, for an unknown cause. So the zero of these shifts is unsure by about that much, and those from the blank were mostly more negative than the measured ones.", "threshold_shift_of_all_cells_V": {"mean": -0.358, "standard_error": 0.069, "cells": 128, "mean_from_the_stack_with_no_layer": -0.145}, "r2SCAN": {"vacuum_step_hafnia_less_silica_eV": -0.492, "slab_gap_eV": 3.82, "highest_filled_state_shares": {"Si": 0.0, "O": 0.95, "Hf": 0.05, "La": 0.0}, "lowest_empty_state_shares": {"Si": 0.01, "O": 0.49, "Hf": 0.32, "La": 0.18}, "threshold_shift_V": -1.251, "largest_force_left_eV_per_angstrom": 0.074, "dopants": {"La": {"effective_coordination_number": 5.69, "oxygen_bond_angstrom": 2.433, "share_of_its_oxygens_on_Si": 0.32, "share_of_its_oxygens_on_Hf": 0.79}}, "Si_O_Si_bridges": 44, "oxygens_on_one_Si": 8, "O_O_bonds": 0}, "structure_from_the_learned_potentials": {"cell_angstrom": [10.5, 10.5, 28.0], "elements": "Si O O O O O O Si O Si O O Si O Si Si O O O O O O O Si O Si Si Si O Si O O Si O Si O O O Si Si O O O O O O Si Si O O O O O O Si Si O O O O O Si Si O O O O Si O Si O Si O Hf Hf O Hf Hf Hf O O Hf Hf O O Hf Hf O Hf O O O O O O O Hf O Hf Hf O O O Hf O O O O O O Hf O O Hf O O O Hf O O O Hf O O O Hf O Hf O O O O O O O Hf Hf O Hf Hf O O O O O La La O O O O La La O", "tags": "0001010101010001011001101010100111000001011010011110001100101100101111101222212122212212112121222111122122112211111112222221122111212121122121111111111111", "positions_angstrom": [[4.192, 7.309, 6.224], [10.113, 2.678, 6.9], [5.676, 0.878, 5.102], [7.309, 3.183, 13.356], [7.445, 2.252, 6.607], [8.546, 5.714, 12.219], [2.158, 2.069, 6.378], [8.195, 7.33, 12.377], [2.629, 6.923, 5.996], [3.559, 2.908, 12.287], [1.363, 6.406, 8.324], [3.322, 6.683, 12.23], [7.486, 5.762, 8.558], [6.693, 7.176, 8.445], [5.198, 10.013, 5.921], [8.28, 9.626, 10.399], [8.448, 8.192, 6.357], [7.661, 5.075, 9.975], [2.341, 5.154, 10.411], [10.499, 6.681, 5.956], [5.989, 3.708, 5.234], [4.29, 4.347, 11.973], [1.442, 7.573, 10.653], [3.377, 1.341, 7.174], [2.459, 3.099, 13.48], [1.363, 6.176, 6.696], [1.862, 7.487, 12.231], [5.959, 2.256, 5.984], [6.58, 7.599, 12.224], [1.162, 3.162, 7.06], [6.44, 9.789, 6.942], [9.159, 3.177, 10.987], [1.168, 6.148, 9.881], [9.113, 0.391, 10.979], [8.837, 1.728, 7.204], [5.156, 6.067, 5.864], [8.263, 9.516, 8.76], [6.666, 4.734, 7.604], [5.213, 7.354, 9.062], [9.48, 1.765, 10.21], [4.788, 8.552, 5.317], [4.761, 9.45, 12.651], [4.778, 6.01, 9.915], [4.737, 2.256, 7.084], [6.827, 9.949, 11.047], [1.644, 3.34, 8.615], [6.424, 5.077, 6.01], [5.764, 8.859, 11.563], [0.586, 6.865, 12.943], [6.371, 1.157, 14.732], [4.823, 1.956, 12.693], [8.926, 6.031, 7.874], [8.643, 1.626, 8.812], [3.774, 10.405, 6.59], [5.966, 2.423, 13.776], [8.951, 4.797, 10.915], [4.245, 7.67, 7.821], [7.83, 5.786, 5.509], [5.002, 8.483, 10.184], [1.404, 4.589, 6.373], [2.255, 8.797, 13.117], [3.752, 9.078, 13.865], [8.938, 6.659, 6.364], [8.978, 0.225, 6.592], [2.88, 2.391, 10.926], [2.813, 1.052, 8.671], [10.279, 5.444, 10.273], [2.008, 2.101, 9.613], [0.571, 1.563, 10.064], [3.744, 5.574, 11.084], [8.811, 8.243, 11.138], [8.029, 9.513, 7.15], [7.935, 9.465, 19.251], [9.549, 1.483, 22.472], [4.301, 9.316, 21.371], [0.802, 7.877, 22.895], [6.05, 1.481, 22.472], [10.324, 6.472, 14.744], [9.549, 6.732, 22.471], [4.156, 9.572, 19.237], [2.551, 8.199, 21.078], [7.799, 9.319, 21.374], [2.55, 6.729, 22.468], [7.835, 4.33, 19.127], [0.797, 5.436, 22.837], [0.8, 4.065, 21.369], [1.142, 3.656, 14.972], [7.795, 5.439, 22.844], [2.428, 0.125, 18.826], [6.613, 9.792, 16.705], [7.801, 2.631, 22.898], [1.64, 5.604, 15.015], [6.05, 2.951, 21.082], [4.337, 7.904, 14.803], [7.801, 7.88, 22.898], [4.299, 7.877, 22.897], [7.799, 4.069, 21.372], [0.698, 1.364, 18.705], [6.067, 9.753, 18.617], [6.314, 3.42, 18.228], [5.091, 3.392, 14.78], [2.55, 2.949, 21.077], [4.298, 2.628, 22.896], [1.404, 7.797, 17.794], [7.795, 0.19, 22.847], [9.538, 0.23, 20.887], [5.77, 1.485, 17.667], [0.027, 3.903, 16.85], [0.802, 2.627, 22.896], [2.546, 0.225, 20.886], [1.573, 3.013, 17.876], [7.433, 3.233, 16.394], [1.307, 1.786, 15.854], [7.501, 1.107, 16.453], [3.186, 1.785, 18.143], [2.187, 9.636, 17.085], [8.117, 1.672, 18.424], [0.801, 9.315, 21.37], [9.549, 8.204, 21.083], [6.045, 0.228, 20.886], [0.797, 0.186, 22.839], [4.3, 4.066, 21.369], [2.547, 5.475, 20.885], [9.306, 0.126, 16.639], [4.625, 4.123, 19.21], [6.05, 6.729, 22.471], [6.044, 5.478, 20.885], [4.773, 6.144, 18.76], [10.359, 6.774, 18.38], [0.748, 4.187, 19.248], [4.3, 0.186, 22.842], [5.662, 5.238, 17.243], [6.051, 8.202, 21.083], [0.786, 9.28, 19.198], [9.538, 5.479, 20.886], [7.847, 4.44, 14.847], [9.463, 0.308, 18.734], [9.55, 2.953, 21.083], [2.55, 1.48, 22.469], [9.626, 5.013, 18.331], [4.3, 5.435, 22.841], [0.516, 7.929, 15.967], [9.858, 4.43, 14.291], [2.79, 3.782, 16.377], [8.687, 7.674, 13.901], [3.962, 1.646, 15.921], [0.891, 10.146, 15.227], [6.469, 5.81, 14.626], [8.758, 5.923, 16.212], [3.26, 10.397, 14.649], [3.076, 6.689, 17.924], [4.077, 5.51, 15.1], [6.962, 7.534, 15.992], [5.915, 7.745, 18.235]]}, "structure_after_r2SCAN": {"cell_angstrom": [10.5, 10.5, 28.0], "elements": "Si O O O O O O Si O Si O O Si O Si Si O O O O O O O Si O Si Si Si O Si O O Si O Si O O O Si Si O O O O O O Si Si O O O O O O Si Si O O O O O Si Si O O O O Si O Si O Si O Hf Hf O Hf Hf Hf O O Hf Hf O O Hf Hf O Hf O O O O O O O Hf O Hf Hf O O O Hf O O O O O O Hf O O Hf O O O Hf O O O Hf O O O Hf O Hf O O O O O O O Hf Hf O Hf Hf O O O O O La La O O O O La La O", "tags": "0001010101010001011001101010100111000001011010011110001100101100101111101222212122212212112121222111122122112211111112222221122111212121122121111111111111", "positions_angstrom": [[4.192, 7.309, 6.224], [10.113, 2.678, 6.9], [5.676, 0.878, 5.102], [7.423, 3.135, 13.219], [7.445, 2.252, 6.607], [8.575, 5.717, 12.199], [2.158, 2.069, 6.378], [8.232, 7.333, 12.343], [2.629, 6.923, 5.996], [3.663, 2.872, 12.226], [1.363, 6.406, 8.324], [3.354, 6.631, 12.229], [7.486, 5.762, 8.558], [6.693, 7.176, 8.445], [5.198, 10.013, 5.921], [8.312, 9.628, 10.392], [8.448, 8.192, 6.357], [7.684, 5.064, 9.965], [2.355, 5.133, 10.404], [10.499, 6.681, 5.956], [5.989, 3.708, 5.234], [4.366, 4.319, 11.903], [1.538, 7.577, 10.615], [3.377, 1.341, 7.174], [2.584, 3.054, 13.424], [1.363, 6.176, 6.696], [1.912, 7.474, 12.202], [5.959, 2.256, 5.984], [6.62, 7.58, 12.139], [1.162, 3.162, 7.06], [6.44, 9.789, 6.942], [9.214, 3.189, 10.963], [1.199, 6.15, 9.881], [9.131, 0.402, 10.983], [8.837, 1.728, 7.204], [5.156, 6.067, 5.864], [8.263, 9.516, 8.76], [6.666, 4.734, 7.604], [5.213, 7.354, 9.062], [9.495, 1.769, 10.2], [4.788, 8.552, 5.317], [4.826, 9.45, 12.622], [4.785, 6.005, 9.889], [4.737, 2.256, 7.084], [6.858, 9.953, 11.021], [1.644, 3.34, 8.615], [6.424, 5.077, 6.01], [5.801, 8.857, 11.523], [0.591, 6.896, 12.857], [6.488, 1.096, 14.587], [4.939, 1.916, 12.559], [8.926, 6.031, 7.874], [8.643, 1.626, 8.812], [3.774, 10.405, 6.59], [6.088, 2.365, 13.646], [8.98, 4.802, 10.9], [4.245, 7.67, 7.821], [7.83, 5.786, 5.509], [5.002, 8.498, 10.162], [1.404, 4.589, 6.373], [2.332, 8.771, 13.08], [3.824, 9.059, 13.828], [8.938, 6.659, 6.364], [8.978, 0.225, 6.592], [2.924, 2.372, 10.89], [2.813, 1.052, 8.671], [10.297, 5.47, 10.259], [2.016, 2.1, 9.609], [0.585, 1.549, 10.057], [3.768, 5.548, 11.06], [8.861, 8.252, 11.114], [8.029, 9.513, 7.15], [8.025, 9.439, 19.122], [9.632, 1.471, 22.339], [4.385, 9.305, 21.238], [0.886, 7.866, 22.762], [6.134, 1.47, 22.339], [10.378, 6.454, 14.672], [9.632, 6.721, 22.338], [4.238, 9.575, 19.107], [2.634, 8.188, 20.945], [7.882, 9.308, 21.241], [2.634, 6.718, 22.335], [7.925, 4.306, 18.993], [0.88, 5.425, 22.704], [0.884, 4.054, 21.236], [1.211, 3.645, 14.862], [7.878, 5.427, 22.711], [2.512, 0.12, 18.698], [6.696, 9.767, 16.592], [7.885, 2.62, 22.765], [1.706, 5.596, 14.862], [6.134, 2.94, 20.949], [4.416, 7.887, 14.754], [7.885, 7.869, 22.765], [4.383, 7.866, 22.764], [7.882, 4.057, 21.239], [0.775, 1.361, 18.577], [6.153, 9.723, 18.503], [6.411, 3.397, 18.086], [5.232, 3.357, 14.643], [2.634, 2.938, 20.944], [4.382, 2.617, 22.763], [1.509, 7.799, 17.662], [7.879, 0.178, 22.713], [9.622, 0.218, 20.754], [5.85, 1.478, 17.514], [0.132, 3.928, 16.73], [0.886, 2.616, 22.763], [2.629, 0.214, 20.753], [1.657, 3.007, 17.763], [7.541, 3.195, 16.261], [1.367, 1.789, 15.746], [7.591, 1.069, 16.327], [3.266, 1.779, 18.018], [2.274, 9.63, 16.964], [8.181, 1.624, 18.304], [0.884, 9.304, 21.237], [9.632, 8.192, 20.95], [6.129, 0.217, 20.753], [0.88, 0.175, 22.706], [4.384, 4.055, 21.236], [2.63, 5.463, 20.752], [9.399, 0.101, 16.513], [4.723, 4.099, 19.075], [6.134, 6.718, 22.338], [6.128, 5.466, 20.752], [4.857, 6.112, 18.627], [10.467, 6.764, 18.236], [0.819, 4.174, 19.127], [4.384, 0.175, 22.709], [5.744, 5.229, 17.096], [6.135, 8.191, 20.95], [0.871, 9.27, 19.065], [9.621, 5.467, 20.752], [7.902, 4.415, 14.721], [9.551, 0.286, 18.615], [9.633, 2.942, 20.95], [2.634, 1.468, 22.336], [9.715, 5.015, 18.217], [4.383, 5.424, 22.708], [0.606, 7.92, 15.847], [9.926, 4.405, 14.182], [2.864, 3.782, 16.243], [8.725, 7.688, 13.854], [4.038, 1.653, 15.804], [0.941, 10.142, 15.094], [6.547, 5.796, 14.483], [8.813, 5.89, 16.096], [3.329, 10.388, 14.576], [3.172, 6.68, 17.782], [4.15, 5.471, 14.968], [7.008, 7.506, 15.904], [5.997, 7.721, 18.13]]}, "run_times": ["melt and quench of 2 cells with the learned potential PET-MAD, 64 runs (154 atoms): 1,943 to 4,357 s each on 4 vCPUs (AMD EPYC, Intel Xeon).", "r²SCAN relaxation, 128 runs (154 atoms): 103 to 865 s each on 16 vCPUs (AMD EPYC, Intel Xeon).", "HSE06 single point, 4 runs (154 atoms): 361 to 417 s each on 16 vCPUs (AMD EPYC)."]}